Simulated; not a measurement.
{"conductor": "Os2Al3 (Os2Al3 type)", "space_group": "I4/mmm (139)", "shape": "a free-standing (110) film", "atoms_in_the_bare_cut's_repeat": "Al9Os6", "nominal_thickness_nm_at_r²SCAN's_lattice": 0.66, "series": ["The (110) films of Os2Al3 (Os2Al3 type)", "Conductors' bare films of about 0.7 nm in thickness"], "about": "The ballistic conductance counts the channels that are open along the current, with the atoms at rest. It's the most that this perfect periodic structure could pass, with ideal contacts, and isn't a resistivity: a real line conducts far less once it's longer than a mean free path, and roughness can scatter its surface's states most.", "method": "Plane-wave PAW DFT in VASP, in r²SCAN, PBEsol, RPBE and PBEsol+SOC, at 450 eV, with the datasets Al and Os, about 15 Å of vacuum and no dipole correction. The structure is r²SCAN's, and in PBEsol and RPBE it's scaled evenly to that method's own bulk volume, without being relaxed again. PBEsol+SOC adds spin–orbit coupling to PBEsol's converged potential, without further self-consistency. The self-consistent run, which gives the work function, has a Gaussian smearing of 0.06 eV, and k-points that span 60 Å or more. In its fixed potential we took the bands and their slopes at 792 k-points in r²SCAN, on a mesh that is 3 times as fine near the Fermi level. Our own script then continued each level linearly across its cell of that mesh, found the chemical potential at 300 K, and averaged the number of open channels over the electrons' energies. The bulk's values are calculated likewise, along the same direction. The nominal thickness is that of a layer that holds the conductor's atoms at the bulk's mean volume for an atom. The excess energy is at 0 K, over as much of the bulk crystal as its atoms make. 1 fΩ m² is 10⁻¹⁵ Ω m², and one quantum is 77.5 µS.", "structure_found_by": "It's a flat cut through the crystal. It keeps r²SCAN's bulk lattice along its plane, in the shortest repeat. PBEsol relaxed all its atoms, both as cut and from a shaken start with no symmetry. The shaken one ended no lower, to within 6 meV, so r²SCAN then relaxed the other. Longer repeats and other packings weren't searched, so it needn't be the lowest form, and a real film might reconstruct or break up. r²SCAN's relaxation has 0.1 eV of smearing, and k-points that span 40 Å or more. With those it also tried a start with parallel moments and one with mixed signs. No moment of 0.1 μB stayed that lowers the cell by 3 meV, so the final runs start with no spin.", "tests": "Our sums gave free electrons' exact conductance within 1% in one, two and three dimensions, but they can miscount at a node or a small gap, usually upwards, unless the mesh there is very fine. Several metals' bulk conductances are within about 1% of those that a second code, our DFT code, gave by another method, and CoSi's and CuAl2's within 3%. A finer mesh moved most tested bulks' by at most about 1%. In seven films, of Cu, Ru, Mo, NiAl, MoP, CoSi and NbAs, a cutoff of 600 eV, 5 Å more vacuum, denser k-points or a finer mesh for the bands moved r²SCAN's conductance by at most 1.1%, its excess energy by 0.4% and its work function by 0.03 eV (0.7%). ", "lab_check": "The conductance hasn't been checked against measurements. The work functions missed our check, on 24 clean faces of ten elements, in films of 1.5 nm or more, against Derry, Kern and Worth's recommended values (as arXiv:1902.07811 quotes them). On average r²SCAN's were 0.28 eV (5.9%) off, PBEsol's 0.20 eV (4.2%) and RPBE's 0.41 eV (8.7%), mostly too low, where our mark was 5%. Their changes between faces were 38 to 43% off, against a mark of 35%, though about 89% had the right sign.", "results": {"r²SCAN": {"ballistic_conductance_along": {"[1-10]": {"in_quanta_of_2e2_over_h_per_nm_of_width": 6.95, "per_area_of_the_cross_section_per_fOhm_m2": 0.818, "the_bulk's_per_fOhm_m2": 0.558, "over_the_bulk's": 1.47, "quanta_with_the_chemical_potential_shifted_by_eV": {"-0.2": 5.79, "-0.1": 6.77, "+0.1": 6.2, "+0.2": 5.41}, "conductivity_over_the_bulk's_if_all_states_had_one_lifetime": 0.912}, "[1-1-1]": {"in_quanta_of_2e2_over_h_per_nm_of_width": 5.67, "per_area_of_the_cross_section_per_fOhm_m2": 0.666, "the_bulk's_per_fOhm_m2": 0.3, "over_the_bulk's": 2.22, "quanta_with_the_chemical_potential_shifted_by_eV": {"-0.2": 4.9, "-0.1": 5.3, "+0.1": 4.88, "+0.2": 4.25}, "conductivity_over_the_bulk's_if_all_states_had_one_lifetime": 1.96}}, "density_of_states_at_the_chemical_potential_per_eV_and_atom_of_the_conductor": 0.744, "the_bulk's_density_of_states": 0.296, "work_function_eV": 4.81, "excess_energy_eV_per_atom": 0.607, "excess_energy_per_nominal_surface_J_m2": 2.35}, "PBEsol": {"lengths_scaled_by": 0.9995, "ballistic_conductance_along": {"[1-10]": {"in_quanta_of_2e2_over_h_per_nm_of_width": 7.07, "per_area_of_the_cross_section_per_fOhm_m2": 0.831, "the_bulk's_per_fOhm_m2": 0.579, "over_the_bulk's": 1.44, "quanta_with_the_chemical_potential_shifted_by_eV": {"-0.2": 6.5, "-0.1": 6.68, "+0.1": 6.35, "+0.2": 5.27}, "conductivity_over_the_bulk's_if_all_states_had_one_lifetime": 0.833}, "[1-1-1]": {"in_quanta_of_2e2_over_h_per_nm_of_width": 5.9, "per_area_of_the_cross_section_per_fOhm_m2": 0.694, "the_bulk's_per_fOhm_m2": 0.31, "over_the_bulk's": 2.24, "quanta_with_the_chemical_potential_shifted_by_eV": {"-0.2": 5.61, "-0.1": 5.79, "+0.1": 5.07, "+0.2": 4.23}, "conductivity_over_the_bulk's_if_all_states_had_one_lifetime": 2.0}}, "density_of_states_at_the_chemical_potential_per_eV_and_atom_of_the_conductor": 0.885, "the_bulk's_density_of_states": 0.339, "work_function_eV": 4.87, "excess_energy_eV_per_atom": 0.613, "excess_energy_per_nominal_surface_J_m2": 2.37}, "RPBE": {"lengths_scaled_by": 1.0121, "ballistic_conductance_along": {"[1-10]": {"in_quanta_of_2e2_over_h_per_nm_of_width": 6.76, "per_area_of_the_cross_section_per_fOhm_m2": 0.786, "the_bulk's_per_fOhm_m2": 0.557, "over_the_bulk's": 1.41, "quanta_with_the_chemical_potential_shifted_by_eV": {"-0.2": 6.11, "-0.1": 6.39, "+0.1": 6.15, "+0.2": 5.24}, "conductivity_over_the_bulk's_if_all_states_had_one_lifetime": 0.836}, "[1-1-1]": {"in_quanta_of_2e2_over_h_per_nm_of_width": 5.67, "per_area_of_the_cross_section_per_fOhm_m2": 0.659, "the_bulk's_per_fOhm_m2": 0.299, "over_the_bulk's": 2.2, "quanta_with_the_chemical_potential_shifted_by_eV": {"-0.2": 5.26, "-0.1": 5.52, "+0.1": 4.9, "+0.2": 4.31}, "conductivity_over_the_bulk's_if_all_states_had_one_lifetime": 2.01}}, "density_of_states_at_the_chemical_potential_per_eV_and_atom_of_the_conductor": 0.867, "the_bulk's_density_of_states": 0.349, "work_function_eV": 4.64, "excess_energy_eV_per_atom": 0.521, "excess_energy_per_nominal_surface_J_m2": 1.97}, "PBEsol+SOC": {"lengths_scaled_by": 0.9995, "ballistic_conductance_along": {"[1-10]": {"in_quanta_of_2e2_over_h_per_nm_of_width": 5.03, "per_area_of_the_cross_section_per_fOhm_m2": 0.591, "the_bulk's_per_fOhm_m2": 0.554, "over_the_bulk's": 1.07, "quanta_with_the_chemical_potential_shifted_by_eV": {"-0.2": 5.22, "-0.1": 4.98, "+0.1": 5.16, "+0.2": 4.22}, "conductivity_over_the_bulk's_if_all_states_had_one_lifetime": 0.572}, "[1-1-1]": {"in_quanta_of_2e2_over_h_per_nm_of_width": 4.37, "per_area_of_the_cross_section_per_fOhm_m2": 0.514, "the_bulk's_per_fOhm_m2": 0.288, "over_the_bulk's": 1.78, "quanta_with_the_chemical_potential_shifted_by_eV": {"-0.2": 3.7, "-0.1": 4.74, "+0.1": 3.57, "+0.2": 3.12}, "conductivity_over_the_bulk's_if_all_states_had_one_lifetime": 1.22}}, "density_of_states_at_the_chemical_potential_per_eV_and_atom_of_the_conductor": 0.908, "the_bulk's_density_of_states": 0.395}}, "agreement_on_the_conductance_per_area": {"[1-10]": {"range_across_methods_as_percent_of_their_mean": 32, "it_is": "above the bulk's in every method"}, "[1-1-1]": {"range_across_methods_as_percent_of_their_mean": 28, "it_is": "above the bulk's in every method"}}, "inside_the_film": {"about": "In r²SCAN. The shares of the conductance along [1-10] weigh each state by its projections on the atoms' spheres, which favour d orbitals.", "layers": 3, "spacings_of_the_top_layers_in_the_bulk_and_here_A": [[2.196, 2.193], [2.196, 2.193]], "percent_of_the_conductance_by_layer_from_the_top": [["Al3Os2", 38.9], ["Al3Os2", 22.1], ["Al3Os2", 38.9]]}, "structure_in_r²SCAN": {"repeat_A": [[4.3928, 0.0, 0.0], [2.1964, 7.0801, 0.0]], "currents'_directions": {"[1-10]": [1.0, 0.0, 0.0], "[1-1-1]": [0.296, 0.955, 0.0]}, "atoms_A": [["Os", 2.196, 1.452, 7.585], ["Os", 4.393, 5.628, 7.585], ["Al", 2.196, 4.274, 7.381], ["Al", 4.393, 2.806, 7.381], ["Al", 0.0, 0.0, 7.603], ["Os", 4.393, 1.588, 9.7], ["Os", 2.196, 5.492, 9.7], ["Al", 4.393, 4.27, 9.7], ["Al", 2.196, 2.811, 9.7], ["Al", 2.196, 0.0, 9.7], ["Os", 2.196, 1.452, 11.815], ["Os", 4.393, 5.628, 11.815], ["Al", 2.196, 4.274, 12.019], ["Al", 4.393, 2.806, 12.019], ["Al", 0.0, 0.0, 11.797]]}, "run_times": ["r²SCAN relaxation of a bulk crystal, in VASP, 2 runs (5 atoms): 570 to 587 s each on 16 vCPUs (AMD EPYC, Intel Xeon).", "r²SCAN bands of a bulk crystal, in VASP (5 atoms): 2,963 s on 32 vCPUs (AMD EPYC).", "PBEsol relaxation of a bulk crystal, in VASP, 2 runs (5 atoms): 87 to 147 s each on 16 vCPUs (AMD EPYC).", "PBEsol bands of a bulk crystal, in VASP (5 atoms): 611 s on 32 vCPUs (AMD EPYC).", "RPBE relaxation of a bulk crystal, in VASP, 2 runs (5 atoms): 107 to 230 s each on 16 vCPUs (AMD EPYC).", "RPBE bands of a bulk crystal, in VASP (5 atoms): 566 s on 32 vCPUs (AMD EPYC).", "PBEsol bands with spin–orbit coupling of a bulk crystal, in VASP (5 atoms): 3,142 s on 32 vCPUs (Intel Xeon).", "PBEsol relaxation of a film, in VASP, 2 runs (15 atoms): 415 to 563 s each on 16 vCPUs (AMD EPYC).", "r²SCAN relaxation of a film, in VASP (15 atoms): 665 s on 16 vCPUs (Intel Xeon).", "r²SCAN single point of a film, in VASP, 2 runs (15 atoms): 843 to 1,816 s each on 16 vCPUs (Intel Xeon).", "r²SCAN bands of a film, in VASP (15 atoms): 7,911 s on 16 vCPUs (AMD EPYC).", "r²SCAN single point of a bulk crystal, in VASP (5 atoms): 930 s on 16 vCPUs (Intel Xeon).", "PBEsol bands of a film, in VASP (15 atoms): 4,853 s on 16 vCPUs (AMD EPYC).", "PBEsol single point of a bulk crystal, in VASP (5 atoms): 348 s on 16 vCPUs (Intel Xeon).", "RPBE bands of a film, in VASP (15 atoms): 4,141 s on 16 vCPUs (AMD EPYC).", "RPBE single point of a bulk crystal, in VASP (5 atoms): 496 s on 16 vCPUs (AMD EPYC).", "PBEsol bands with spin–orbit coupling of a film, in VASP (15 atoms): 16,027 s on 16 vCPUs (AMD EPYC)."]}